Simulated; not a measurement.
{"formula": "TlCo2SbCl8", "space_group": "C2/m", "property": "effective masses", "method": {"name": "r²SCAN+U+rVV10 without spin–orbit coupling or phonons, as the bare bands' conductivity masses, averaged over each edge's carriers at 300 K", "program": "The DFT code and BoltzTraP2 26.3.1"}, "notes": ["A carrier's mass is the harmonic mean over directions.", "The distance to the next band is the least at one k-point, among the states within 0.1 eV of the edge.", "Spin–orbit coupling on its heavy atoms can change the masses markedly.", "The moments are held in their order, which a real crystal may have lost at 300 K. Another order, even of nearly the same energy, can halve or double a heavy mass.", "These masses can depend strongly on the U, and with the same U two codes differed by a quarter in one of our tests. Real carriers in such a crystal may hop as small polarons, which are left out.", "Coordinates of k are in the reciprocal axes of the conventional cell.", "The remaining notes are on the crystal's structure and ground state.", "In our tests on five chlorides and bromides, the gap in r²SCAN with a U was up to 1.5 eV too narrow.", "r²SCAN+U+rVV10 can choose the wrong magnetic order, or give one to a crystal that really has none."], "caution": "Some of these results are doubtful; see the notes after them.", "values": {"electron_mass_mₑ": 11, "electron_masses_by_direction_mₑ": {"along b": 6.8, "at 9° from c": 11, "at 9° from the normal to the bc plane": 32}, "electron_density_of_states_mass_mₑ": 11, "effective_density_of_conduction_states_at_300_K_per_cm3": 9.3e+20, "conduction_bottom_at": "near k = (0.71, 0, 0.01)", "distance_to_the_next_conduction_band_of_its_spin_eV": 0.25, "hole_mass_mₑ": 5.1, "hole_masses_by_direction_mₑ": {"along b": 3.5, "at 6° from [10−1]": 4.3, "along [101]": 14}, "hole_density_of_states_mass_mₑ": 9.2, "effective_density_of_valence_states_at_300_K_per_cm3": 7e+20, "valence_top_at": "near k = (0, 0.47, 0.5)", "distance_to_the_next_valence_band_of_its_spin_eV": 0.16}, "structure": {"cell": {"a": 10.054, "b": 7.24, "c": 9.2, "beta": 98.76}, "sites": [["Tl", "2a", 0, 0, 0], ["Co", "4i", 0.3951, 0, 0.7269], ["Sb", "2c", 0, 0, 0.5], ["Cl", "4i", 0.2618, 0, 0.4999], ["Cl", "4i", 0.3137, 0, 0.9365], ["Cl", "8j", 0.0358, 0.2494, 0.7172]], "relaxed_in": "r²SCAN+U+rVV10 (U = 2.3 eV on Co)", "starting_structure": "a calculated one from the Alexandria database"}, "ground_state": {"method": "r²SCAN+U+rVV10", "program": "dft", "energy_above_hull_meV_per_atom": 101, "magnetic_order": "antiferromagnetic"}, "notes_on_the_results": {"notes": ["The conduction band comes within 0.02 eV of its bottom at the zone-boundary point k = (1, 0, 0) too.", "The valence band comes within 0.02 eV of its top at the zone-boundary point k = (1, 0, 0) too."], "on_the_method": {"known_error": "We have no test on magnets or on bands as narrow as its electrons' and holes', whose masses depend strongly on the functional and the U, and whose real carriers often hop as small polarons."}}, "run_times": {"this_property": ["r²SCAN+U+rVV10 single point with band energies, 6 runs (12 atoms, 120 k-points, spin-polarised): from 16 s (bands at 2 k-points) to 2.2 min (bands at 320 k-points) on 16 vCPUs (Intel Xeon), summing to 6.8 min.", "BoltzTraP2, band interpolation and Boltzmann transport (12 atoms, 12 bands, 474 irreducible k-points): 7 s on 4 vCPUs (Intel Xeon).", "Together these used 1.8 vCPU-hours."]}}